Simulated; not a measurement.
{"formula": "Y2CuInS4", "space_group": "Cmcm", "property": "Seebeck coefficient against doping and temperature", "of": {"carriers": "electrons"}, "method": {"name": "Boltzmann equation at a constant relaxation time, on HSE06's bands with spin–orbit coupling, as our own script fitted them to its levels and r²SCAN's", "program": "The DFT code and BoltzTraP2 26.3.1", "known_error": "In our tests on 16 doped crystals with gaps under 1 eV in r²SCAN, it missed 66 measured coefficients by 20 μV/K in the median, and nine in ten by under 70. Our checks add no k-points between the lines that a note describes, so a value can occasionally be off by several times what they show, above all where many bands cross near an edge, as in a supercell."}, "notes": ["Each mass is that of one parabolic band with as many electrons and the same conductivity or Seebeck coefficient.", "While one sign of carrier conducts, the coefficient depends on how the relaxation time changes with energy, and not on its length. The second set of values has scattering in proportion to the density of states, which in doped crystals missed measurements by more, nearly always falling short, and sometimes had the wrong sign.", "The highest power factor is sought among the dopings of 10¹⁷ to 10²¹ per cm³ that give the coefficient the carriers' own sign, and leave the Fermi level within 0.5 eV of the gap.", "Doping only moves the Fermi level in the static crystal's bands, which is crude at 10²¹ per cm³. Phonon drag and polarons are left out, and whether the crystal can be so doped or so heated isn't calculated.", "The remaining notes are on the crystal's structure and ground state.", "r²SCAN puts Cu's and Ag's filled d levels too high, so such a compound's gap is typically 0.6 to 1.1 eV too narrow, and can close."], "caution": "Some of these results are doubtful; see the notes after them.", "values": {"net_doping_per_cm3": [1e+18, 1e+19, 1e+20, 1e+21], "seebeck_coefficient_microvolt_per_K": {"300 K": [-492, -299, -137, -26], "600 K": [-593, -396, -207, -50], "900 K": [-640, -442, -248, -72]}, "seebeck_coefficient_with_scattering_by_density_of_states_microvolt_per_K": {"300 K": [-418, -226, -85, -17], "600 K": [-534, -338, -165, -36], "900 K": [-596, -400, -213, -56]}, "seebeck_coefficient_by_axis_microvolt_per_K": {"a": {"300 K": [-500, -307, -143, -28], "600 K": [-600, -403, -213, -55], "900 K": [-647, -449, -254, -79]}, "b": {"300 K": [-484, -291, -130, -18], "600 K": [-583, -386, -197, -30], "900 K": [-625, -428, -232, -42]}, "c": {"300 K": [-431, -235, -52, null], "600 K": [-498, -300, -104, null], "900 K": [-534, -340, null, null]}}, "conductivity_over_relaxation_time_1e18_per_ohm_m_s": {"300 K": [0.045, 0.45, 4.2, 35], "600 K": [0.041, 0.41, 4.0, 35], "900 K": [0.039, 0.39, 3.8, 33]}, "conductivity_over_relaxation_time_by_axis_1e18_per_ohm_m_s": {"a": {"300 K": [0.093, 0.93, 9.2, 84], "600 K": [0.091, 0.91, 9.0, 84], "900 K": [0.089, 0.89, 8.8, 82]}, "b": {"300 K": [0.034, 0.34, 3.0, 21], "600 K": [0.029, 0.29, 2.8, 20], "900 K": [0.026, 0.26, 2.5, 18]}, "c": {"300 K": [0.0073, 0.068, 0.38, null], "600 K": [0.0035, 0.034, 0.24, null], "900 K": [0.0021, 0.02, null, null]}}, "undoped_seebeck_coefficient_microvolt_per_K": {"600 K": -61, "900 K": -117}, "undoped_seebeck_coefficient_with_scattering_by_density_of_states_microvolt_per_K": {"600 K": 331, "900 K": 94}, "undoped_seebeck_coefficient_by_axis_microvolt_per_K": {"a": {"600 K": -416, "900 K": -352}, "b": {"600 K": 319, "900 K": 150}, "c": {"600 K": 888, "900 K": 725}}, "undoped_conductivity_over_relaxation_time_1e18_per_ohm_m_s": {"600 K": 9.3e-06, "900 K": 0.0013}, "undoped_conductivity_over_relaxation_time_by_axis_1e18_per_ohm_m_s": {"a": {"600 K": 1.6e-05, "900 K": 0.0025}, "b": {"600 K": 9.1e-06, "900 K": 0.0012}, "c": {"600 K": 2.4e-06, "900 K": 0.00032}}, "undoped_carriers_of_each_sign_per_cm3": {"600 K": 110000000000000.0, "900 K": 1.9e+16}, "fermi_level_above_the_conduction_band_bottom_eV": {"300 K": [-0.08, -0.02, 0.07, 0.33], "600 K": [-0.22, -0.1, 0.04, 0.32], "900 K": [-0.38, -0.2, -0.01, 0.32]}, "conductivity_mass_in_electron_masses": {"300 K": [0.63, 0.63, 0.67, 0.8], "600 K": [0.68, 0.68, 0.7, 0.82], "900 K": [0.72, 0.72, 0.73, 0.84]}, "seebeck_mass_in_electron_masses": {"300 K": [0.99, 1.0, 1.2, 0.86], "600 K": [1.1, 1.1, 1.1, 0.85], "900 K": [1.0, 1.0, 1.0, 0.83]}, "highest_power_factor_over_relaxation_time_1e10_W_per_m_K2_s": {"300 K": 8.1, "600 K": 19, "900 K": 28}, "doping_at_that_power_factor_per_cm3": {"300 K": 1e+20, "600 K": 2e+20, "900 K": 3e+20}, "seebeck_coefficient_at_that_power_factor_microvolt_per_K": {"300 K": -122, "600 K": -154, "900 K": -164}, "gap_of_these_bands_eV": 1.35}, "structure": {"cell": {"a": 3.938, "b": 13.496, "c": 13.704}, "sites": [["Y", "8f", 0, 0.3655, 0.0621], ["Cu", "4c", 0, 0.8344, 0.25], ["In", "4c", 0, 0.1043, 0.25], ["S", "4a", 0, 0, 0], ["S", "4c", 0, 0.4297, 0.25], ["S", "8f", 0, 0.2631, 0.6112]], "relaxed_in": "r²SCAN", "starting_structure": "a calculated one from the Alexandria database"}, "ground_state": {"method": "r²SCAN", "program": "dft", "energy_above_hull_meV_per_atom": 50, "magnetic_order": "none"}, "notes_on_the_results": {"notes": ["The bands are r²SCAN's, corrected by a fit to HSE06's own levels at 48 k-points. Near the edges the fit misses a point that is left out of it by about 8 meV, on average.", "The bands have a gap of 1.35 eV, against a gap of 0.84 eV in r²SCAN with spin–orbit coupling.", "The sums count the calculated bands' states within 1.2 eV of the band edges, with BoltzTraP2's limit on the Fermi function's argument (fd._FD_XMAX) set to 60. For the second set, our script finds the mean squared velocity at each energy in bins of 0.005 meV, on up to eight randomly shifted k-meshes.", "BoltzTraP2 interpolated the bands from 261 k-points that symmetry leaves distinct, and misses further points near the edges by about 2 meV. The crystal's lattice planes lie up to 13.7 Å apart, so each k-point near a band edge was put on a line of 12 across the zone, at right angles to those planes. As a check, the sums were repeated with lines of half as many, and with a Fourier series that is smoother from one line to the next, each time with other random shifts. That changes the given tables of Seebeck coefficients and conductivities by 5% or less, with a coefficient's size taken as at least 86 μV/K and at most 500. Any that it changes by over 5%, or doesn't give, is null, as is an axis's coefficient wherever its conductivity is. So is any mass or power factor that rests on one, or itself changes by over 10%, or whose best doping isn't settled. The values along an axis are null wherever it conducts under 2% as well as the best, since the fit's errors of a few meV can exceed the bands' own dispersion along it.", "The undoped values hang on the gap, and the coefficient above all on the assumption that electrons and holes have the same relaxation time. At 600 and 900 K the two sets disagree even in its sign, so the bands alone don't settle it. At 600 and 900 K they hold only for a perfect crystal, since a real one's defects can outnumber so few carriers. At 300 K so few carriers cross the gap that they aren't given.", "The values without an axis are for grains of all orientations side by side. It can conduct under 5% as well along c as it does at best, so the coefficient there is of little use, and a few carriers of the other sign can set it."]}, "run_times": {"this_property": ["r²SCAN+SOC single point with band energies, 6 runs (16 atoms, 80 k-points): from 15 s (bands at 5 k-points) to 84 s (bands at 40 k-points) on 16 vCPUs, summing to 5.3 min.", "Gaussian-process model of a hybrid's correction to the bands, 4 runs: 1 to 2 s each on 4 vCPUs (AMD EPYC), summing to 6 s.", "HSE06+SOC single point with band energies, 4 runs (16 atoms, 12 k-points, light settings): from 1.7 min (bands at 9 k-points) to 2.5 min (bands at 12 k-points) on 32 vCPUs (Intel Xeon), summing to 8.4 min.", "r²SCAN+SOC single point with band energies, 2 runs (16 atoms, 80 k-points): 42 s (bands at 52 k-points) and 78 s (bands at 53 k-points) on 16 vCPUs (Intel Xeon).", "BoltzTraP2, band interpolation and Boltzmann transport, 3 runs (16 atoms, 9 bands): from 7 s to 10 s (both of those: 261 irreducible k-points) on 4 vCPUs (AMD EPYC), summing to 26 s.", "Together these used 6.5 vCPU-hours."]}}